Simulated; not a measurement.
{"formula": "AuAlS2", "space_group": "Pccm", "property": "relaxed structure and formation energy", "method": {"name": "r²SCAN+rVV10", "program": "our DFT code", "known_error": "On layered crystals in our tests, it missed measured formation enthalpies by 0.08 eV per atom and volumes by 1.9% on average. Its competing phases and elements may have used any of our builds. Put on one zero, their energies agreed within 0.13 meV per atom in nine of ten, but about one magnetic run in fifty ended in another state."}, "notes": ["A learned potential took the relaxation's first steps, and DFT finished it. No distortion of lower symmetry was looked for, except any that an order of spins or orbitals brings, so the crystal may be unstable against one.", "The values with spin–orbit coupling rest on a further run, with no atom moved. All the others leave it out. In our tests on six compounds, our DFT code and VASP differed by 0.01 eV per atom on average in the coupling's effect on the formation energy.", "The hull is built from a list of measured and predicted phases of these elements, in the same method. Most of those were relaxed by a learned potential and then loosely by DFT, which in a few left the potential's cell as it was.", "In our tests the cohesive energies of 22 transition metals missed by 0.4 eV per atom on average, and a compound carries its elements' errors in proportion.", "The formation energy is relative to fcc Au, fcc Al and orthorhombic S₈.", "The gap in r²SCAN+rVV10 is typically 20 to 30% too narrow, by our tests.", "With spin–orbit coupling a gap in r²SCAN+rVV10 is usually too narrow, so it needn't be nearer the real one than the gap without."], "caution": "Some of these results are doubtful; see the notes after them.", "values": {"formation_energy_eV_per_atom": -0.783, "energy_above_hull_meV_per_atom": 65, "cohesive_energy_eV_per_atom": 4.21, "band_gap_eV": 1.6, "gap_is_direct": false, "least_direct_gap_eV": 2.03, "density_g_per_cm3": 5.42, "volume_Å3_per_atom": 22.06, "magnetic_order": "none", "formation_energy_with_spin_orbit_eV_per_atom": -0.773, "band_gap_with_spin_orbit_eV": 1.42, "least_direct_gap_with_spin_orbit_eV": 1.83, "dimensions_of_bonding": 2, "is_polar": false, "nearest_neighbours_Å": {"Al–S": 2.28, "Au–S": 2.32}, "neighbours": {"Au": "2 S at 2.32 Å (180° apart) and 2 Au at 3.00 Å", "Al": "4 S at 2.28 Å [AlS₄ tetrahedron, angles 98 to 118°]", "S": "2 Al at 2.28 Å and 1 Au at 2.32 Å"}, "shortest_distances_of_other_pairs_Å": {"Al–Al": 3.0, "Au–Al": 3.58}, "lowest_mixture_of_other_formulas": [{"formula": "Al2S3", "space_group": "I4_1/amd", "share_of_atoms": 0.625, "formation_energy_eV_per_atom": -1.26, "structure_is_from": "the Materials Project"}, {"formula": "AuS", "space_group": "C2/m", "share_of_atoms": 0.25, "formation_energy_eV_per_atom": -0.089, "structure_is_from": "our own calculations"}, {"formula": "Au", "share_of_atoms": 0.125}], "energy_above_that_mixture_meV_per_atom": 27}, "structure": {"cell": {"a": 4.531, "b": 6.5, "c": 5.992}, "sites": [["Au", "2a", 0, 0, 0], ["Al", "2g", 0, 0.5, 0.25], ["S", "4q", 0.2613, 0.3074, 0]], "relaxed_in": "r²SCAN+rVV10", "before_relaxation": {"source": "a calculated one from the Alexandria database", "space_group": "Pccm", "cell": {"a": 5.47, "b": 6.365, "c": 6.058}, "sites": [["Au", "2a", 0, 0, 0], ["Al", "2g", 0, 0.5, 0.25], ["S", "4q", 0.2293, 0.3128, 0]]}}, "notes_on_the_results": {"notes": ["The crystal's relaxation moved far from the starting structure.", "Through its 4 S, Al shares edges with 2 Al. That count leaves out Au.", "The strongest bonds, judged by their lengths, form layers, and the shortest contact between those is S–S at 3.31 Å.", "The crystal lies 65 meV per atom above another structure of this formula, one from OQMD in space group R-3m. That structure has a formation energy of −0.848 eV per atom and 19.1 Å³ per atom, and is listed with 4 atoms in its primitive cell. On its own mesh of k-points, that structure's gap is 2.1 eV in r²SCAN+rVV10.", "No moments survive from a start with parallel spins.", "The band gap is indirect, from the zone-boundary point k = (0.5, 0, 0) to Γ. The least direct gap lies at Γ. Here k is in the reciprocal axes of the conventional cell."]}, "run_times": {"relaxation_and_ground_state": ["The learned potential PET-MAD, first guess at the structure, which DFT may not use (8 atoms): 13 s on 4 vCPUs (Intel Xeon).", "Our DFT code, r²SCAN+rVV10 single point, 2 runs (8 atoms): 5 s (54 k-points) and 9 s (48 k-points, spin-polarised) on 4 vCPUs (AMD EPYC).", "Our DFT code, r²SCAN+rVV10 relaxation, 2 runs (8 atoms, 48 k-points): 12 s (7 steps) and 17 s (8 steps) on 4 vCPUs (AMD EPYC).", "Our DFT code, r²SCAN+rVV10 relaxation (8 atoms, 240 k-points, 5 steps): 11 s on 16 vCPUs (AMD EPYC).", "Our DFT code, r²SCAN+rVV10 single point with band energies, 2 runs (8 atoms, 48 k-points): 6 s (bands at 8 k-points) and 7 s (bands at 93 k-points) on 4 vCPUs (AMD EPYC).", "Our DFT code, r²SCAN+rVV10+SOC single point with band energies, 2 runs (8 atoms, 54 k-points): 5 s (bands at 12 k-points) and 9 s (with a search for the band edges over many further k-points) on 16 vCPUs (AMD EPYC).", "Together these used 11 vCPU-minutes."]}}